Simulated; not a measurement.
{"material": "TiPt₃ on GaN(0001)", "family": "contacts to nitride semiconductors", "design": {"semiconductor": "GaN", "face": "(0001)", "contact": "TiPt3"}, "name": "TiPt₃ on GaN(0001)", "semiconductor": "GaN", "semiconductor_face": "(0001)", "contact": "TiPt3", "contact_structure": "relaxed from COD 1539263", "contact_space_group": "Pm-3m", "spin": "none, so any magnetic order is left out", "terminating_element": null, "segregated_element": null, "method": "Periodic cells of alternating semiconductor and contact, each with two interfaces and its own orientation of the contact, which takes the strain. The learned potential PET-MAD chose each cell's endings and arrangement. Our DFT code then relaxed all but the semiconductor's middle in r²SCAN (PAW, 480 eV). A barrier joins r²SCAN's Fermi level to the bulk's HSE06 band edges through the electrostatic potential in that middle, with spin–orbit coupling in the valence edge. It is the named face's, and the interface energy is the mean of that face's and the opposite one's. The interface energy is against the bulk semiconductor and the strained contact, whose strain energy is the learned potential's, at the chemical potentials given, which are in the middle of any range that is left free, and against the pure element for any added atoms. That with no reservoir has each cell at the potentials that favour it least, of those that the two crystals allow. A relaxation has settled once its forces are under 0.12 eV/Å and the next step promises under 0.03 eV, or once they are under 0.35 eV/Å and two steps have gained under 0.03 eV.", "check_against_measurements": {"summary": "This method failed its comparison with measurements on such contacts. Against published electron barriers of 13 contacts on GaN and AlN, it was 1.16 eV off (root mean square), though studies of n-type and p-type layers differ by more than that among themselves. Within one study, the difference between two contacts was 1.00 eV off, which is worse than the 0.42 eV of predicting none. AlGaN₂, BN, most compounds and interface energies are unchecked. That comparison came before the search was made to favour stoichiometric faces, and a rerun of most of its cases was still worse than predicting none. The calculated gaps of GaN and AlN are 3.15 and 5.61 eV, against a measured 3.43 (Liu et al., MRS Proceedings) and 6.02 (Physical Review B 82, 075208, 2010). So these values are this method's, and aren't known to be a real contact's.", "properties": {}}, "notes": ["on this polar face the barrier is rough, as the potential's slope in the semiconductor's middle is followed in a straight line to the face", "every interface is clean and at 0 K; the search lets the outer 3 to 4 Å of each crystal mix, which for a reactive metal can take up most or all of the contact, as that may be only 11 Å thick", "the search is short and can miss the lowest arrangement, and the barriers have no image lowering or band bending", "the k-mesh is shifted to leave out the zone's centre, so states at a band's very edge aren't sampled; a negative barrier means that the Fermi level lies in the band, and its size is rough", "VASP supplied the band edges' small steps from the k-mesh to the true extrema, and the spin–orbit shift", "in choosing the cells, any more or less N than a stoichiometric face has was priced at whichever end of the semiconductor's range of chemical potentials favours it least", "the search could add or remove outer atoms, so the element that meets the contact needn't be the one that usually ends this face"], "caution": "Some of these results are doubtful; see the notes after them.", "electron_barrier_eV": 0.71, "hole_barrier_eV": 2.45, "hse06_band_gap_eV": 3.15, "interface_energy_J_per_m2": 1.18, "interface_energy_with_no_reservoir_J_per_m2": 1.36, "values_are": "means over the cells", "cells_without_a_result": 0, "barrier_standard_error_eV": 0.27, "barrier_standard_error_is": "from the 0.27 eV by which such a contact's cells usually scatter", "chemical_potentials_against_the_elements_eV": {"Ga": -0.65, "N": -0.65, "Ti": -1.84, "Pt": -0.61}, "cells": [{"contact_face": "(111)", "contact_strains_percent": [-0.4, -0.4], "area_angstrom2": 26.4, "formula": "Ga27N27Pt17Ti6", "electron_barrier_eV": 0.71, "hole_barrier_eV": 2.45, "interface_energy_J_per_m2": 1.18, "rough_electron_barrier_at_the_opposite_face_eV": 1.21, "k_mesh": [6, 6, 1], "largest_force_eV_per_angstrom": 0.107, "relaxation_settled": true, "thickest_mixed_layer_angstrom": 2.7, "contact_atoms": 23, "contact_atoms_over_3.6_angstrom_from_the_semiconductors": 13, "structure_from_the_learned_potential": {"lattice_angstrom": [[0.0, 5.523, 0.0], [-4.783, -2.761, 0.0], [-0.06, 0.851, 37.263]], "species": ["Ti", "Pt", "Pt", "Pt", "Pt", "Pt", "Ti", "N", "N", "N", "Ga", "Ga", "Ga", "N", "N", "N", "Ga", "Ga", "Ga", "N", "N", "N", "Ga", "Ga", "Ga", "N", "N", "N", "Ga", "Ga", "Ga", "N", "N", "N", "Ga", "Ga", "Ga", "N", "N", "N", "Ga", "Ga", "Ga", "N", "N", "N", "Ga", "Ga", "Ga", "N", "N", "N", "Ga", "Ga", "Ga", "N", "N", "N", "Ti", "Ga", "Ga", "Pt", "Pt", "Pt", "Ga", "Pt", "Pt", "Pt", "Ti", "Pt", "Pt", "Ti", "Pt", "Pt", "Pt", "Ti", "Pt"], "cartesian_positions_angstrom": [[-4.67, 1.729, -14.773], [-2.242, 0.399, -14.997], [-4.651, -0.926, -14.879], [-2.275, 3.193, -14.742], [-4.16, 3.0, -12.69], [-3.477, 0.203, -12.679], [-1.546, 2.01, -12.596], [-1.58, 2.708, -10.762], [0.008, 0.013, -10.663], [-3.204, 0.019, -10.604], [-1.589, 4.588, -10.141], [-3.201, 1.842, -10.012], [-4.765, -0.929, -10.0], [-1.588, 4.594, -8.151], [-3.181, 1.851, -8.077], [-0.004, 1.842, -8.073], [-3.172, -0.003, -7.464], [-0.01, -0.007, -7.455], [-1.592, 2.777, -7.448], [-3.182, -0.002, -5.514], [-0.002, -0.002, -5.509], [-1.593, 2.766, -5.505], [0.003, 1.842, -4.87], [-1.593, -0.919, -4.86], [-3.187, 1.84, -4.869], [0.0, 1.841, -2.917], [-1.594, -0.92, -2.917], [-3.188, 1.841, -2.917], [-3.188, 0.0, -2.277], [0.0, 0.0, -2.277], [-1.594, 2.761, -2.277], [-3.188, 0.0, -0.32], [0.0, 0.0, -0.32], [-1.594, 2.761, -0.32], [0.0, 1.841, 0.32], [-1.594, -0.92, 0.32], [-3.188, 1.841, 0.32], [0.0, 1.841, 2.277], [-1.594, -0.92, 2.277], [-3.188, 1.841, 2.277], [-3.188, 0.0, 2.917], [0.0, 0.0, 2.917], [-1.594, 2.761, 2.917], [-3.191, 0.0, 4.873], [-0.001, -0.001, 4.885], [-1.595, 2.76, 4.882], [0.004, 1.844, 5.502], [-1.602, -0.918, 5.498], [-3.188, 1.834, 5.502], [-4.775, -0.913, 7.471], [-3.188, 1.826, 7.471], [-1.61, -0.916, 7.464], [-4.785, -2.762, 8.048], [-1.597, 2.761, 8.066], [-3.192, -0.0, 8.133], [-0.024, 5.504, 9.989], [-1.594, 2.781, 10.018], [-3.182, -0.009, 10.155], [-1.54, 4.584, 10.751], [-3.209, 1.883, 10.803], [-0.035, 1.801, 10.804], [-0.952, 4.2, 13.16], [-0.612, 1.474, 13.183], [-3.134, 2.532, 13.183], [-3.175, -0.02, 13.461], [-2.391, 4.054, 15.583], [-2.275, 1.331, 15.603], [0.025, 2.793, 15.611], [-4.741, -2.79, 15.409], [-3.952, -1.425, 17.827], [-3.936, 1.345, 17.856], [-1.548, 2.714, 17.844], [-1.548, -0.067, 17.845], [-0.775, 4.124, 20.154], [-0.736, 1.358, 20.083], [-3.153, -0.013, 20.051], [-3.156, 2.747, 20.12]]}, "structure_relaxed_in_r2scan": {"lattice_angstrom": [[0.0, 5.523, 0.0], [-4.783, -2.761, 0.0], [-0.034, 0.86, 37.24]], "species": ["Ti", "Pt", "Pt", "Pt", "Pt", "Pt", "Ti", "N", "N", "N", "Ga", "Ga", "Ga", "N", "N", "N", "Ga", "Ga", "Ga", "N", "N", "N", "Ga", "Ga", "Ga", "N", "N", "N", "Ga", "Ga", "Ga", "N", "N", "N", "Ga", "Ga", "Ga", "N", "N", "N", "Ga", "Ga", "Ga", "N", "N", "N", "Ga", "Ga", "Ga", "N", "N", "N", "Ga", "Ga", "Ga", "N", "N", "N", "Ti", "Ga", "Ga", "Pt", "Pt", "Pt", "Ga", "Pt", "Pt", "Pt", "Ti", "Pt", "Pt", "Ti", "Pt", "Pt", "Pt", "Ti", "Pt"], "cartesian_positions_angstrom": [[-4.706, 1.748, -14.799], [-2.257, 0.396, -14.966], [-4.696, -0.909, -14.866], [-2.324, 3.18, -14.768], [-4.228, 3.045, -12.698], [-3.53, 0.234, -12.672], [-1.596, 2.056, -12.611], [-1.58, 2.704, -10.765], [0.026, 0.0, -10.656], [-3.192, 0.011, -10.605], [-1.579, 4.585, -10.141], [-3.196, 1.831, -10.012], [-4.759, -0.939, -10.016], [-1.583, 4.589, -8.144], [-3.175, 1.848, -8.069], [-0.0, 1.84, -8.073], [-3.168, -0.008, -7.468], [-0.005, -0.009, -7.459], [-1.586, 2.772, -7.447], [-3.18, -0.004, -5.512], [-0.0, -0.003, -5.507], [-1.59, 2.764, -5.499], [0.006, 1.84, -4.872], [-1.591, -0.92, -4.864], [-3.186, 1.839, -4.872], [0.0, 1.841, -2.917], [-1.594, -0.92, -2.917], [-3.188, 1.841, -2.917], [-3.188, 0.0, -2.277], [0.0, 0.0, -2.277], [-1.594, 2.761, -2.277], [-3.188, 0.0, -0.32], [0.0, 0.0, -0.32], [-1.594, 2.761, -0.32], [0.0, 1.841, 0.32], [-1.594, -0.92, 0.32], [-3.188, 1.841, 0.32], [0.0, 1.841, 2.277], [-1.594, -0.92, 2.277], [-3.188, 1.841, 2.277], [-3.188, 0.0, 2.917], [0.0, 0.0, 2.917], [-1.594, 2.761, 2.917], [-3.192, 0.003, 4.868], [-0.0, 0.003, 4.88], [-1.596, 2.763, 4.88], [0.004, 1.847, 5.507], [-1.603, -0.913, 5.502], [-3.19, 1.836, 5.507], [-4.774, -0.91, 7.47], [-3.19, 1.83, 7.47], [-1.612, -0.906, 7.456], [-4.785, -2.758, 8.065], [-1.597, 2.768, 8.066], [-3.194, 0.004, 8.153], [-0.017, 5.507, 10.001], [-1.592, 2.79, 10.002], [-3.179, -0.007, 10.164], [-1.527, 4.568, 10.754], [-3.193, 1.894, 10.831], [-0.05, 1.809, 10.832], [-0.963, 4.193, 13.14], [-0.614, 1.465, 13.199], [-3.146, 2.515, 13.206], [-3.175, -0.037, 13.436], [-2.379, 4.067, 15.575], [-2.29, 1.339, 15.597], [0.024, 2.789, 15.593], [-4.745, -2.788, 15.431], [-3.95, -1.431, 17.818], [-3.941, 1.331, 17.854], [-1.552, 2.718, 17.785], [-1.557, -0.058, 17.845], [-0.776, 4.11, 20.13], [-0.74, 1.347, 20.076], [-3.151, -0.027, 20.078], [-3.157, 2.733, 20.094]]}}], "notes_on_the_results": {"notes": ["in its cell the two crystals have mixed, so the interface isn't abrupt: the barrier there is that of the mixed layer found, and not of the contact's own crystal and face, and the interface energy includes the heat of that reaction, as far as this thin cell and short search let it go", "the search could add or remove atoms at the chemical potentials given, as if from a reservoir, and the interface energy includes what that gained; had the two crystals been their only source, with pure elements left over, the same cells would give 1.36 J/m², or less if those elements reacted in turn"]}, "run_times": ["structure search with the learned potential PET-MAD, 2 runs (77 to 127 atoms): 404 to 865 s each on 16 vCPUs (AMD EPYC).", "r²SCAN relaxation in our DFT code (77 atoms): 123 s on 16 vCPUs (AMD EPYC).", "r²SCAN single point in our DFT code (77 atoms): 304 s on 16 vCPUs (Intel Xeon)."]}